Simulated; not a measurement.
{"step": "CH3CH2CHC* → CH3CHCHC* + H*", "face": "C49-TiSi₂(021)", "about": "Part of a network of reactions for the thermal atomic layer deposition of TiSi2 on itself. The slab was cut from the crystal at rev-vdW-DF2's lattice (a = 3.537, b = 13.585, c = 3.572 Å), and is 8.6 Å thick, with its lowest 56% of atoms held and Si outermost. In rev-vdW-DF2 it had the lowest surface energy, by only 0.1%, of 34 endings of 9 low-index faces that aren't polar, each in its smallest cell, at chemical potentials midway between those of the film's equilibria with its two neighbouring solids. In rev-vdW-DF2's tests of this slab with Cl, CO and an adatom, a finer k-mesh than the energies' moved an energy of adsorption by up to 0.010 eV (0.7%), a wider cell (where the site was the same) by 0.01 eV (0.8%), and more held layers by 0.04 eV (3.3%), where the percentages are of those energies' mean size. By rev-vdW-DF2's static energies this ending would take up more Si even at the film's Si-poor limit, so a lone fragment here binds to a face that would probably be partly covered. The solid TiSi2 of a cycle's reactions is the usual form, against which this one's static energy is -0.015 eV an atom in rev-vdW-DF2. The film is taken to be this form of the crystal, though it may grow in another, or be amorphous.", "method": "Plane-wave PAW DFT in our DFT code. rev-vdW-DF2 made the structures and vibrations, from starts that learned potentials proposed, and r²SCAN+rVV10, optB88-vdW and RPBE are single points on those structures. optB88-vdW is close kin to rev-vdW-DF2, so their agreement shows little, and RPBE has no dispersion, so it binds large fragments too weakly. A star marks what is adsorbed. Each fragment is alone in its cell on a clean face, where a film that grows is crowded and rough. Energies are electronic, with no zero-point energy unless they say so. The slab is Ti30Si60, with its lowest 50 atoms held, in a cell of 1.36 nm² by 27.5 Å, with a dipole correction. Its k-mesh is 2×2 shifted for structures and 3×3 for energies, which are extrapolated from a Gaussian smearing of 0.2 eV. Each energy had a search for lower electronic states. rev-vdW-DF2's also tested for a magnet, and the other methods have spin only where it found one. Wavenumbers are with the slab held still, so by the reduced mass the stretch of a bond to one of its atoms is too low, by up to about half where that atom is much the lighter. Reactants and products are each at their lowest found, and apart, from runs that aren't among those timed here. Atoms count as bonded within 1.22 times the sum of their covalent radii plus 0.1 Å, and hollows of different stacking aren't told apart.", "search": "The learned potential PET-MAD began 18 scans and 40 guesses with the bonds half made, and refined the lowest, which it also tried at 24 other places. Another learned potential climbed from 32 copies of the lowest tops. DFT tried 3 of the lowest paths, and a lower one may exist. Moves between sites and conformers are taken to be faster than the step. One calculator jumped between all these structures, which is the likely cause of any warning on its trajectory's energy.", "known_errors": ["Against 15 barriers of small molecules on Ru, Rh, Ir and NiAl, derived from measurements (three are those of functionals that match molecular beams, one of them RPBE), the mean absolute error was 0.41 eV (46% of the mean size) in rev-vdW-DF2, 0.50 (55%) in r²SCAN+rVV10, 0.35 (39%) in optB88-vdW and 0.16 (18%) in RPBE. On average rev-vdW-DF2 put the 7 from the gas 0.56 eV (77%) too low, the 5 splittings on the surface 0.29 eV (31%) too low and the 3 recombinations 0.28 eV (22%) too high. In rev-vdW-DF2, 29 differences between them of over 0.2 eV (0.87 on average) were 58% off, and 86% had the right sign. So rev-vdW-DF2 missed our pass mark (0.2 eV and 25%, with differences under 50% off and 85% right in sign). RPBE met it. Trends between faces are barely tested. No measured case had a halogen, a precursor or a large ligand, or was on Mo or a silicide.", "A random 162 steps were searched again on PET-MAD alone, about three times as hard and from another seed. In rev-vdW-DF2 its top was over 0.1 eV lower (about 14% of a typical barrier) in 24, and that much higher in 11. Only 10 of the lower ones were converged saddles that lead to the products, and those were at most 0.5 eV lower.", "As a test of the program alone, VASP made r²SCAN+rVV10 single points on the same structures for 1099 steps of smaller fragments without spin. Its barriers differed from our DFT code's by a mean 0.004 eV (0.6% of their mean size), and by at most 0.03."], "outcome": "The top is a saddle that was converged on DFT's forces, with a negative curvature along its mode. DFT relaxations from its two sides gave the structures before and after it. Those could stop at 0.05 eV/Å, so either may be a shelf and no true minimum.", "top_above_the_reactants_eV": {"rev-vdW-DF2": 0.86, "r²SCAN+rVV10": 0.85, "optB88-vdW": 0.87, "RPBE": 0.94, "range": "0.09 eV, 10% of their mean size (0.02 eV without RPBE)"}, "reaction_energy_eV": {"rev-vdW-DF2": -0.22, "r²SCAN+rVV10": -0.23, "optB88-vdW": -0.19, "RPBE": 0.15, "range": "0.38 eV, 192% of their mean size (0.04 eV without RPBE)", "signs": "differ, but only by RPBE's"}, "rates": {"about": "By transition-state theory, at kT/h over the highest in free energy of the top and the two sides, with no tunnelling, diffusion or count of equivalent paths. Where two fragments meet, a constant is per site, and is to be multiplied by both coverages. The adsorbate's atoms vibrate harmonically on a rigid slab, with imaginary modes and those under 50 cm⁻¹ raised to that, which understates the entropy of what is loosely bound.", "°C": [200, 300, 400], "forward": {"rev-vdW-DF2_zero_point_change_to_the_top_eV": -0.17, "rev-vdW-DF2_prefactor_over_the_top_at_300_°C_per_s": "5.4e+12", "log10_rate_constant_per_s": {"rev-vdW-DF2": [5.3, 6.7, 7.7], "r²SCAN+rVV10": [5.4, 6.8, 7.7], "optB88-vdW": [5.2, 6.5, 7.5], "RPBE": [4.4, 6.0, 7.0], "range": [1.0, 0.8, 0.7], "range_without_RPBE": [0.2, 0.3, 0.2]}}, "backward": {"rev-vdW-DF2_zero_point_change_to_the_top_eV": -0.05, "rev-vdW-DF2_prefactor_over_the_top_at_300_°C_per_s": "2.6e+13", "log10_rate_constant_per_s": {"rev-vdW-DF2": [2.4, 4.4, 5.8], "r²SCAN+rVV10": [2.3, 4.3, 5.7], "optB88-vdW": [2.5, 4.5, 5.9], "RPBE": [5.4, 6.9, 7.9], "range": [3.1, 2.6, 2.2], "range_without_RPBE": [0.2, 0.2, 0.2]}}}, "in_rev-vdW-DF2": {"apart": {"CH3CH2CHC*": "C to 2 Si and 2 Ti; C to 1 Si", "CH3CHCHC*": "C to 1 Si and 2 Ti; C to 1 Ti; C to 1 Si", "H*": "H to 1 Si"}, "along_the_path": {"before": {"eV_against_the_top_on_the_structures_mesh": -0.53, "parting_C4–H6_Å": 1.11, "bonded": "C to 2 Si and 1 Ti"}, "top": {"eV_against_the_top_on_the_structures_mesh": 0.0, "parting_C4–H6_Å": 1.59, "bonded": "C to 2 Si and 1 Ti; H to 1 Si"}, "after": {"eV_against_the_top_on_the_structures_mesh": -0.67, "parting_C4–H6_Å": 5.69, "bonded": "C to 2 Si and 2 Ti; H to 1 Si"}}, "at_the_top": {"bonds_to_the_slab_Å": {"C1–Si(s)": [1.9, 1.92], "C1–Ti(s)": [2.31], "H6–Si(s)": [1.65]}, "own_bonds_Å": {"C1–C2": 1.44, "C2–C4": 1.39, "C4–C7": 1.5}, "bader_charge_e": -1.86, "bader_charges_e": {"C1": -1.59, "C2": -0.02, "C4": -0.05, "C7": 0.04}, "work_function_eV": {"clean": 4.95, "with_it": 4.51}, "d_band_centre_of_the_bonded_atoms_when_clean_eV": 1.01, "largest_move_of_a_slab_atom_Å": 0.09, "wavenumbers_cm-1": "852i 61 123 162 186 225 286 326 380 514 672 697 815 901 986 1002 1088 1122 1191 1273 1296 1365 1429 1436 1502 2931 2971 2981 2986 3012", "structure_Å": "C1 0.00 0.00 0.52; C2 -0.50 0.61 1.73; H3 -1.34 0.09 2.22; C4 -0.17 1.86 2.23; H5 0.81 2.27 1.94; H6 -0.84 2.84 1.18; C7 -0.75 2.38 3.52; H8 -0.11 2.11 4.37; H9 -0.82 3.48 3.51; H10 -1.75 1.97 3.70; Ti(s) -1.20 0.65 -1.34; Si(s) 1.42 0.89 -0.36; Si(s) -0.87 -1.65 0.07; Si(s) -1.33 3.21 -0.35"}}, "run_times": ["a search for a fragment's poses with the learned potential PET-MAD (100 atoms): 545 s on 16 vCPUs (Intel Xeon).", "a search for a step's saddles with the learned potential PET-MAD (100 atoms): 735 s on 16 vCPUs (AMD EPYC).", "rev-vdW-DF2 search for a saddle and its ends in our DFT code, with the learned potential PET-MAD choosing the steps (100 atoms): 1,055 s on 16 vCPUs (AMD EPYC).", "rev-vdW-DF2 relaxation of a slab in our DFT code (90 atoms): 52 s on 16 vCPUs (Intel Xeon).", "rev-vdW-DF2 single point on a slab in our DFT code, with a search for lower electronic states, 3 runs (90 to 100 atoms): 22 to 345 s each on 16 vCPUs (AMD EPYC).", "r²SCAN+rVV10 single point on a slab in our DFT code, with a search for lower electronic states, 2 runs (90 to 100 atoms): 124 to 454 s each on 16 vCPUs (AMD EPYC, Intel Xeon).", "optB88-vdW single point on a slab in our DFT code, with a search for lower electronic states, 2 runs (90 to 100 atoms): 50 to 68 s each on 16 vCPUs (AMD EPYC, Intel Xeon).", "RPBE single point on a slab in our DFT code, with a search for lower electronic states, 2 runs (90 to 100 atoms): 38 to 46 s each on 16 vCPUs (AMD EPYC).", "searches for saddles and their ends with a learned potential, and not DFT (100 atoms): 20 s on one shared H100.", "rev-vdW-DF2 force constants of an adsorbate by finite differences in our DFT code, 2 runs (100 atoms): 541 to 1,016 s each on 16 vCPUs (AMD EPYC, Intel Xeon)."]}